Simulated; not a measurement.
{"formula": "Ca3Ni4Ga4", "space_group": "I-43m", "property": "pair of antisites", "of": {"defect": "Ga and Ni on each other's sites", "charge": 0}, "method": {"name": "r²SCAN supercell, relaxed in a fixed cell", "program": "dft", "known_error": "It wasn't checked against measurement; in our tests larger cells changed it by up to 0.52 eV, and may change it by more where the two atoms aren't neighbours or leave their sites."}, "notes": ["Two nearby atoms of unlike elements, from among Ca, Ga and Ni, were exchanged in a supercell of 55 atoms that repeats every 10.4 Å, and all atoms were relaxed in the fixed cell."], "values": {"energy_to_exchange_two_nearby_atoms_eV": 1.17}, "structure": {"cell": {"a": 7.327}, "sites": [["Ca", "6b", 0, 0.5, 0.5], ["Ni", "8c", 0.1227, 0.1227, 0.1227], ["Ga", "8c", 0.3054, 0.3054, 0.3054]], "relaxed_in": "r²SCAN", "starting_structure": "a calculated one from the Materials Project"}, "ground_state": {"method": "r²SCAN", "program": "dft", "energy_above_hull_meV_per_atom": 0, "magnetic_order": "none"}, "notes_on_the_results": {"notes": ["The cheapest pair that stays exchanged is Ga–Ni (2.32 Å), whose exchange takes 1.17 eV.", "The mean distance to the atoms that were nearest to each site goes from 2.41 to 2.40 Å with Ni on Ga's site (1 Ga and 3 Ni) and from 2.47 to 2.55 Å with Ga on Ni's site (4 Ni and 3 Ga, which end at 2.29 to 2.61 Å).", "A learned potential (PET-OMat) gave DFT its first guesses, and found no other low minimum by pushing the atoms around this pair, leaving aside any in which it goes back. Also relaxed: Ga–Ni (2.44 Å), 0.42 eV higher; Ca–Ni (4.01 Å), 2.43 eV higher. Part of that comparison is only on the relaxation's coarser k-points. Ca–Ni (3.04 Å) doesn't count, since on relaxing one of the two atoms goes back to its own site. A further pair was relaxed only with that potential, which puts Ca–Ga (3.01 Å) higher, though it can misrank them."]}, "run_times": {"this_property": ["The learned potential PET-OMat, relaxations of a supercell with an antisite pair, 2 runs (55 atoms): 57 s (4 defect positions) and 81 s (1 defect position) on 16 vCPUs (AMD EPYC).", "r²SCAN relaxation in a fixed cell, 7 runs (55 atoms, 16 k-points): from 38 s (4 steps) to 3.4 min (14 steps) on 16 vCPUs (AMD EPYC), summing to 12 min.", "r²SCAN single point, 9 runs (55 atoms): from 68 s (16 k-points, spin-polarised) to 7.1 min (196 k-points) on 16 vCPUs (AMD EPYC), summing to 21 min.", "r²SCAN single point (11 atoms, 80 k-points): 10 s on 4 vCPUs (Intel Xeon 6975P-C).", "r²SCAN single point (11 atoms, 980 k-points): 60 s on 16 vCPUs (AMD EPYC).", "Together these used 9.6 vCPU-hours.", "Its runs, timed or not, include those on the perfect crystal."]}}